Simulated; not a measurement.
{"formula": "YAgSe2", "space_group": "P-42_1m", "property": "elastic stiffness", "method": {"name": "r²SCAN, from the stresses under strains of about 1% with the atoms relaxed, at 0 K", "program": "dft", "known_error": "In our tests of r²SCAN on semiconductors and insulators without moments, the bulk modulus was typically 6% from the measured one (167 crystals), and the shear modulus 4%, mostly too high (57)."}, "notes": ["The constants are the independent ones, in Voigt's notation, with x along a and y in the plane of a and b.", "The first three moduli are a polycrystal's, as Hill's means of Reuss's and Voigt's bounds, and they give the sound speeds and the Debye temperature. The hydrostatic bulk modulus is a single crystal's, in the limit of zero pressure. The minimum conductivity is Cahill's estimate of what vibrations alone would carry in the same solid fully disordered, at high temperature, and isn't the crystal's.", "An elastically stable crystal can still have unstable vibrations.", "The remaining notes are on the crystal's structure and ground state.", "r²SCAN puts Cu's and Ag's filled d levels too high, so such a compound's gap is typically 0.6 to 1.1 eV too narrow, and can close."], "structure": {"cell": {"a": 6.781, "c": 4.281}, "sites": [["Ag", "2a", 0, 0, 0], ["Y", "2c", 0, 0.5, 0.2171], ["Se", "4e", 0.2015, 0.7015, 0.7245]], "relaxed_in": "r²SCAN", "starting_structure": "a calculated one from the Alexandria database"}, "values": {"bulk_modulus_GPa": 58.7, "shear_modulus_GPa": 28.2, "young_modulus_GPa": 72.8, "poisson_ratio": 0.29, "elastically_stable": true, "elastic_constants_GPa": {"C11": 92.1, "C12": 45.2, "C13": 43.2, "C33": 81.8, "C44": 28.9, "C66": 42.1}, "density_g_per_cm3": 5.98, "hydrostatic_bulk_modulus_GPa": 58.6, "bulk_modulus_bounds_GPa": [58.6, 58.8], "shear_modulus_bounds_GPa": [27.4, 28.9], "universal_anisotropy_index": 0.29, "bulk_over_shear_modulus": 2.08, "young_moduli_along_x_y_z_GPa": [62.1, 62.1, 54.6], "linear_compressibilities_along_x_y_z_per_TPa": [5.15, 5.15, 6.79], "longitudinal_sound_speed_km_per_s": 4.01, "transverse_sound_speed_km_per_s": 2.17, "mean_sound_speed_km_per_s": 2.42, "debye_temperature_K": 248, "minimum_lattice_thermal_conductivity_W_per_m_K": 0.55}, "measured": ["Measured on AgYSe2 (orthorhombic, AgErSe2 type, P212121): density 5.79 g/cm³ (X-ray density)."], "ground_state": {"method": "r²SCAN", "program": "dft", "energy_above_hull_meV_per_atom": 0, "magnetic_order": "none"}, "run_times": {"this_property": ["r²SCAN relaxation in a fixed cell for the elastic constants, 2 runs (8 atoms, 90 k-points, 4 steps): 13 to 14 s each on 16 vCPUs (AMD EPYC).", "r²SCAN relaxation in a fixed cell for the elastic constants, 3 runs (8 atoms, 90 k-points): from 12 s (2 steps) to 23 s (3 steps) on 4 vCPUs (AMD EPYC), summing to 57 s.", "Together these used 11 vCPU-minutes."]}}